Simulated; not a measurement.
{"formula": "FrF5", "space_group": "C2/c", "property": "spin–orbit splittings at the band edges", "method": {"name": "r²SCAN with spin–orbit coupling", "program": "dft", "known_error": "In our tests on 11 semiconductors with no atom heavier than tellurium, r²SCAN's split-off energies were typically 5% under the measured ones (in Carrier and Wei, arXiv:cond-mat/0403409), while its gaps are usually too narrow, and its spin splittings have had only one test against measurement (Sakano et al., arXiv:1205.3005)."}, "notes": ["The bands, and so the gap, were made self-consistent with spin–orbit coupling, with no atom moved.", "The crystal has an inversion, which with time reversal keeps every level twofold, so no band's spins are split.", "Coordinates of k are in the reciprocal axes of the conventional cell.", "The remaining notes are on the crystal's structure and ground state.", "Nearly all the compounds of Fr from which the hull is built are copies of like elements' compounds, so a missing competing phase is likelier than usual.", "The gap of a halide in r²SCAN is typically 25 to 35% too narrow, by our tests.", "With spin–orbit coupling a gap in r²SCAN is usually too narrow, so it needn't be nearer the real one than the gap without."], "caution": "The crystal's structure or ground state is in some doubt; see the notes after the results.", "values": {"r²SCAN_gap_without_the_coupling_eV": 1.28, "r²SCAN_gap_with_the_coupling_eV": 1.13, "valence_top_at": "near k = (0.03, 1, −0.18)", "conduction_bottom_at": "Γ", "valence_spin_splitting_meV": 0, "valence_spin_splitting_coefficient_α_eV_Å": 0, "conduction_spin_splitting_meV": 0, "conduction_spin_splitting_coefficient_α_eV_Å": 0}, "structure": {"cell": {"a": 5.956, "b": 6.67, "c": 11.766, "beta": 108.76}, "sites": [["Fr", "4e", 0, 0.0617, 0.25], ["F", "4e", 0, 0.6097, 0.25], ["F", "8f", 0.1857, 0.2892, 0.9343], ["F", "8f", 0.2269, 0.3487, 0.4766]], "relaxed_in": "r²SCAN", "starting_structure": "a guess, made by putting other elements into another crystal's structure, with its cell estimated from like compounds, by learned potentials and a fit to DFT's volumes"}, "ground_state": {"method": "r²SCAN", "program": "dft", "energy_above_hull_meV_per_atom": 44, "magnetic_order": "none"}, "notes_on_the_results": {"notes": ["Without the coupling, neither edge is a threefold level that lies clear of the other bands, so no split-off energy is given.", "The remaining notes are on the crystal's structure and ground state.", "Started from a learned potential's guess instead, DFT relaxes the crystal into another form, with space group I4/mmm and 18.11 Å³ per atom, which is 22 meV per atom lower, and which the energy above the hull doesn't count."]}, "run_times": {"this_property": ["r²SCAN+SOC single point with band energies (12 atoms, 48 k-points, with a search for the band edges over many further k-points): 4.8 min on 16 vCPUs (Intel Xeon)."]}}